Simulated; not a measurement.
{"formula": "Gd2Ru2O7", "space_group": "Fd-3m", "property": "vacancy", "of": {"defect": "Ru vacancy", "ends_as": "Gd on Ru's site beside a vacancy of Gd", "charge": 0}, "method": {"name": "r²SCAN supercell, relaxed in a fixed cell", "program": "dft", "known_error": "In 25 pure metals the vacancy's energy was 0.3 eV from the measured one on average and up to 1.1 eV off, and five vacancies other than O's in compounds with a gap were 0.2 to 1.1 eV too low; no alloy or metallic compound was checked, and of magnetic compounds only two oxides, whose O vacancies were 0.3 and 0.9 eV too high."}, "notes": ["It is in an antiferromagnetic supercell of 88 atoms that repeats every 10.2 Å.", "In the compound the chemical potential of Ru is at most its element's, and wherever it is lower, the vacancy costs less by as much.", "Only the neutral defect was calculated, though in a crystal with a gap a charged one may cost less.", "The remaining notes are on the crystal's structure and ground state.", "r²SCAN can choose the wrong magnetic order, or give one to a crystal that really has none."], "caution": "The crystal's structure or ground state is in some doubt; see the notes after the results.", "values": {"formation_energy_with_its_atom_put_in_its_element_eV": 3.59, "the_same_with_no_atom_moved_eV": 6.72, "element_as": "hcp Ru (space group P6_3/mmc)", "change_of_net_moment_muB": null}, "structure": {"origin_choice": 2, "cell": {"a": 10.233}, "sites": [["Gd", "16c", 0, 0, 0], ["Ru", "16d", 0.5, 0.5, 0.5], ["O", "8a", 0.125, 0.125, 0.125], ["O", "48f", 0.416, 0.125, 0.125]], "relaxed_in": "r²SCAN", "starting_structure": "a calculated one from the Materials Project"}, "ground_state": {"method": "r²SCAN", "program": "dft", "energy_above_hull_meV_per_atom": 0, "magnetic_order": "antiferromagnetic", "kind_of_order_is_decided_in_this_method": false}, "notes_on_the_results": {"notes": ["Relaxing moves the nearest atoms: 6 O by 0.21 Å outwards on average. One Gd atom moves into the empty site and leaves its own, so the defect is an antisite beside a vacancy of Gd. The distances that shorten by 0.4 Å or more, to under 3.6 Å, are 2 Gd–O from 4.12 to 2.23 Å and 2 Gd–O from 5.28 to 2.24 Å.", "It has a net moment of 16.00 μB. A state with another net moment lies within 0.01 eV of this one, so its moment is unsure. The crystal's gap in r²SCAN is 0.13 eV, and the vacancy leaves 4.0 empty states in it, about 0.0 eV above the valence band.", "A learned potential (PET-OMat) gave DFT its first guess, and found no other low minimum by pushing the atoms around this vacancy. Six further starting structures for DFT had a new bond or two between the vacancy's anions. Those gave no clearly lower form. The potential also relaxed nearby atoms of other elements into the empty site. Only its lowest result was a further starting structure for DFT, with one Gd moved in from 3.6 Å away. That led to the lowest form. No run began with a new bond between the anions around the site that the Gd left, which might lower the form with the moved Gd. A form with the site still empty could persist behind a barrier, which wasn't calculated. Such a search can miss a still lower form. Also relaxed: the same site from its first guess, 0.62 eV higher (its largest move is O's 0.18 Å); the same site from a starting structure with bonded anions, 3.47 eV higher (its largest move is O's 0.59 Å and its shortest new contact is O–O at 1.50 Å); the same site from a starting structure with bonded anions, 3.51 eV higher (its largest move is O's 1.12 Å and its shortest new contact is O–O at 1.47 Å); the same site from a starting structure with bonded anions, 6.13 eV higher; the same site from a starting structure with bonded anions, 6.66 eV higher. Part of that comparison is only on the relaxation's coarser k-points.", "The remaining notes are on the crystal's structure and ground state.", "The magnetic order is undecided, since the states that were compared may fill their orbitals differently.", "In its magnetic order, a distortion shifts atoms by up to 0.02 Å, which is averaged out in the structure that is given.", "Without a U, the gap in r²SCAN of a compound with moments on an open d shell can be several times too narrow.", "The ground state leaves out spin–orbit coupling, which is strong on Ru, and can change or remove the moments, and with them the order and any gap."]}, "run_times": {"this_property": ["The learned potential PET-OMat, relaxations of a supercell with a vacancy (87 atoms, 1 defect position): 48 s on 16 vCPUs (AMD EPYC).", "r²SCAN relaxation in a fixed cell, 10 runs (16 k-points, spin-polarised): from 3.1 min (88 atoms, 6 steps) to 12 min (87 atoms, 15 steps) on 16 vCPUs, summing to 77 min.", "r²SCAN single point, 11 runs (87 atoms, spin-polarised): from 83 s (16 k-points) to 9.1 min (36 k-points) on 16 vCPUs, summing to 39 min.", "r²SCAN single point, 2 runs (44 atoms, spin-polarised): 65 s (32 k-points) and 98 s (72 k-points) on 4 vCPUs (Intel Xeon).", "Together these used 31 vCPU-hours.", "Its runs, timed or not, include those on the perfect crystal, but not any shared ones behind its element's energy.", "Besides those, the learned potential PET-OMat, relaxations with an atom of another element moved into the empty site: 17 min on 16 vCPUs (AMD EPYC), for 64 vacancies at once."]}}